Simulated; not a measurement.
{"formula": "Ba2SrCaAu", "space_group": "P4/mmm", "property": "electric field gradients and quadrupole couplings", "method": {"name": "r²SCAN", "program": "dft", "known_error": "These runs use's own PAW data, which differ from the ground state's."}, "notes": ["The gradients are for atoms at rest. Vzz is the tensor's principal value of largest size. A coupling is the size of eQVzz/h, for the isotope's tabulated quadrupole moment Q (Stone, IAEA, INDC(NDS)-0833, 2021).", "Spin–orbit coupling is left out, which can move the gradients at and beside Au. In our tests it moved some heavy elements' by next to nothing, and Bi's in Bi₂Se₃ by over half."], "caution": "Some of these results are doubtful; see the notes after them.", "values": {"sites": {"Ba": {"Vzz_1e21_V_per_m2": -7.42, "asymmetry": 0.14, "isotope": "137Ba", "quadrupole_coupling_size_MHz": 42.3, "highest_NQR_line_MHz": 21.2}, "Sr": {"Vzz_1e21_V_per_m2": -0.26, "asymmetry": 0.0, "isotope": "87Sr", "quadrupole_coupling_size_MHz": 1.94, "highest_NQR_line_MHz": 0.323}, "Ca": {"Vzz_1e21_V_per_m2": -3.59, "asymmetry": 0.0, "isotope": "43Ca", "quadrupole_coupling_size_MHz": 3.54, "highest_NQR_line_MHz": 0.759}, "Au": {"Vzz_1e21_V_per_m2": -13.1, "asymmetry": 0.0, "Vzz_axis": "along c (towards a neighbouring Ca)", "isotope": "197Au", "quadrupole_coupling_size_MHz": 174, "highest_NQR_line_MHz": 86.8}}}, "structure": {"cell": {"a": 6.466, "c": 5.96}, "sites": [["Ba", "2e", 0, 0.5, 0.5], ["Sr", "1a", 0, 0, 0], ["Ca", "1c", 0.5, 0.5, 0], ["Au", "1d", 0.5, 0.5, 0.5]], "relaxed_in": "r²SCAN", "starting_structure": "a calculated one from the Alexandria database"}, "ground_state": {"method": "r²SCAN", "program": "dft", "energy_above_hull_meV_per_atom": null, "magnetic_order": null}, "notes_on_the_results": {"notes": ["By Löwdin's projections in the DFT code, Au's d orbitals hold 9.68 electrons, and dxy + dx²−y² − (dxz + dyz)/2 − dz² is 0.00, with z along the axis of Vzz. These counts move charge from anions to cations, so they compare only between sites with like neighbours, and to about 0.03 electron. A positive imbalance makes Vzz more positive, but uneven p orbitals, which aren't counted, often outweigh it.", "The gradient at Au is less sure than the known error says. Those of linear gold(I) were 11 to 38% too small, and those of square-planar gold(III) up to 1.9 mm/s off, most of all where the measured one is near zero.", "At Ba, Sr and Ca, a coarser mesh of k-points may change the gradient by up to a quarter, or by 0.04 × 10²¹ V/m² where it is small.", "The remaining notes are on the crystal's structure and ground state.", "We don't give the energy above the hull, which is in doubt."]}, "run_times": {"this_property": ["r²SCAN single point with electric field gradients (5 atoms, 1,600 k-points): 37 s on 4 vCPUs (Intel Xeon).", "r²SCAN single point with electric field gradients on a coarser k-mesh as a check (5 atoms, 768 k-points): 37 s on 4 vCPUs (Intel Xeon).", "r²SCAN single point (5 atoms, 360 k-points): 19 s on 4 vCPUs (AMD EPYC).", "Together these used 6.2 vCPU-minutes."]}}